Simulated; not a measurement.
{"formula": "Y2ZrGa2", "space_group": "P4/mbm", "property": "relaxed structure and formation energy", "method": {"name": "r²SCAN", "program": "dft", "known_error": "On alloys and other crystals with few anions or none in our tests, it missed measured formation enthalpies by 0.05 eV per atom and volumes by 1.5% on average. Its competing phases and elements may have used any of our builds. Put on one zero, their energies agreed within 0.13 meV per atom in nine of ten, but about one magnetic run in fifty ended in another state."}, "notes": ["A learned potential took the relaxation's first steps, and DFT finished it. No distortion of lower symmetry was looked for, except any that an order of spins or orbitals brings, so the crystal may be unstable against one.", "The hull is built from a list of measured and predicted phases of these elements, in the same method. Most of those were relaxed by a learned potential and then loosely by DFT, which in a few left the potential's cell as it was.", "In our tests the cohesive energies of 22 transition metals missed by 0.4 eV per atom on average, and a compound carries its elements' errors in proportion.", "The states at the Fermi level are averaged over about 0.1 eV.", "The formation energy is relative to hcp Y (ferromagnetic in r²SCAN, unlike the real metal; the moments lower that metal by about 40 meV per Y atom), ω-Zr (lower in r²SCAN than its usual form) and α-Ga.", "Our list of phases has no other structure of this formula, so none was compared."], "caution": "Some of these results are doubtful; see the notes after them.", "structure": {"cell": {"a": 7.405, "c": 4.309}, "sites": [["Y", "4g", 0.1761, 0.6761, 0], ["Zr", "2b", 0, 0, 0.5], ["Ga", "4h", 0.3756, 0.8756, 0.5]], "relaxed_in": "r²SCAN", "before_relaxation": {"source": "a calculated one from the Alexandria database", "space_group": "P4/mbm", "cell": {"a": 7.421, "c": 4.313}, "sites": [["Y", "4g", 0.1763, 0.6763, 0], ["Zr", "2b", 0, 0, 0.5], ["Ga", "4h", 0.3749, 0.8749, 0.5]]}}, "values": {"formation_energy_eV_per_atom": -0.552, "energy_above_hull_meV_per_atom": 90, "cohesive_energy_eV_per_atom": 4.47, "band_gap_eV": 0.0, "states_at_fermi_level_per_eV_per_atom": 0.55, "unenhanced_sommerfeld_coefficient_mJ_per_K2_per_mol_of_atoms": 1.3, "density_g_per_cm3": 5.74, "volume_Å3_per_atom": 23.63, "magnetic_order": "antiferromagnetic", "kind_of_order_is_decided_in_this_method": true, "net_moment_μB_per_formula_unit": 0.0, "dimensions_of_bonding": 3, "is_polar": false, "nearest_neighbours_Å": {"Ga–Ga": 2.61, "Zr–Ga": 2.93, "Y–Ga": 3.0}, "neighbours": {"Y": "6 Ga (2 at 3.00 and 4 at 3.12 Å), 4 Zr at 3.48 Å and 1 Y at 3.69 Å", "Zr": "4 Ga at 2.93 Å and 8 Y at 3.48 Å [cuboctahedron]", "Ga": "1 Ga at 2.61 Å, 2 Zr at 2.93 Å and 6 Y (2 at 3.00 and 4 at 3.12 Å)"}, "lowest_mixture_of_other_formulas": [{"formula": "Y3Ga2", "space_group": "I4/mcm", "share_of_atoms": 0.667, "formation_energy_eV_per_atom": -0.653, "structure_is_from": "the Materials Project"}, {"formula": "Zr3Ga2", "space_group": "P4/mbm", "share_of_atoms": 0.333, "formation_energy_eV_per_atom": -0.619, "structure_is_from": "the Materials Project"}], "energy_above_that_mixture_meV_per_atom": 90}, "notes_on_the_results": {"notes": ["DFT often gives a metal weak moments that the real one lacks, so this one's may not be real."]}, "run_times": {"relaxation_and_ground_state": ["The learned potential PET-MAD, first guess at the structure, which DFT may not use (10 atoms): 10 s on 4 vCPUs (AMD EPYC).", "r²SCAN single point, 8 runs: from 10 s (10 atoms, 54 k-points, spin-polarised) to 70 s (20 atoms, 64 k-points, spin-polarised, light settings) on 4 vCPUs, summing to 4.2 min.", "r²SCAN single point, 4 runs (spin-polarised): from 7 s (10 atoms, 128 k-points, light settings) to 46 s (20 atoms, 64 k-points, light settings) on 16 vCPUs, summing to 2.2 min.", "r²SCAN relaxation, 2 runs (10 atoms, 160 k-points): 7 s (2 steps) and 12 s (5 steps) on 16 vCPUs (Intel Xeon).", "r²SCAN single point with band energies (20 atoms, 192 k-points, bands at 78 k-points, spin-polarised): 78 s on 16 vCPUs (Intel Xeon).", "Together these used 78 vCPU-minutes."]}}